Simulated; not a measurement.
{"series": "Capture at the levels of B_C–C_i in diamond", "what_changes": "the charge", "about": "These values are gathered from the members' own records, and the series may have further members that aren't given here. A pair of members is compared in the methods that have both. The methods disagree on it if two put it in opposite orders, each by more than any stated margin, and it's otherwise too close to tell if one is within that margin. Signs are counted likewise. A percentage is null where the mean size is within the margin. Agreement between methods doesn't show that they're right.", "quantities": [{"quantity": "the level above the valence band, in eV", "methods_and_checks": ["DFT, in supercells of 120 to 224 sites, with the screened hybrid HSE06, r²SCAN with 1/ε∞ of exact exchange (DD-r²SCAN), the middle-range hybrid HISS and plain r²SCAN. Each has its own band edges and its own curves, along the line between the two charges' minima. A small v is a vacancy. HSE06's levels passed their lab check, missing 55 measured ones, mostly in Si, Ge and GaN, by 0.13 eV on average (10% of the gap), while HISS's and r²SCAN's failed it. HSE06's differences within a host missed by 0.14 eV, nearly their own mean size, its only three in oxides were about 0.4 eV too shallow, and no gate oxide or silicon nitride was checked."], "members": [{"member": "(+1/0)", "note": "Its own record has further notes.", "HSE06": 1.17, "DD-r²SCAN": 1.18, "HISS": 1.33, "r²SCAN": 0.71}, {"member": "(-1/-2)", "note": "Its own record has further notes. It's outside the gap in r²SCAN.", "HSE06": 5.08, "DD-r²SCAN": 5.33, "HISS": 5.69, "r²SCAN": 4.51}], "agreement": {"margin": 0.03, "all methods": {"on_each_member's_sign": {"agree": 2, "disagree": 0}, "on_each_pair's_order": {"agree": 1, "disagree": 0}}, "DD-r²SCAN against HSE06": {"on_each_member's_sign": {"agree": 2, "disagree": 0}, "on_each_pair's_order": {"agree": 1, "disagree": 0}, "mean_difference": 0.13, "mean_absolute_difference_as_percent_of_the_mean_size": 4.2, "mean_absolute_difference_in_changes_between_members_as_percent_of_their_mean_size": 6.1}, "HISS against HSE06": {"on_each_member's_sign": {"agree": 2, "disagree": 0}, "on_each_pair's_order": {"agree": 1, "disagree": 0}, "mean_difference": 0.385, "mean_absolute_difference_as_percent_of_the_mean_size": 12.3, "mean_absolute_difference_in_changes_between_members_as_percent_of_their_mean_size": 11.5}, "r²SCAN against HSE06": {"on_each_member's_sign": {"agree": 2, "disagree": 0}, "on_each_pair's_order": {"agree": 1, "disagree": 0}, "mean_difference": -0.515, "mean_absolute_difference_as_percent_of_the_mean_size": 16.5, "mean_absolute_difference_in_changes_between_members_as_percent_of_their_mean_size": 2.8}}}, {"quantity": "the mean of the two charges' relaxation energies, in eV", "methods_and_checks": ["DFT, in supercells of 120 to 224 sites, with the screened hybrid HSE06, r²SCAN with 1/ε∞ of exact exchange (DD-r²SCAN), the middle-range hybrid HISS and plain r²SCAN. Each has its own band edges and its own curves, along the line between the two charges' minima. A small v is a vacancy. These missed their lab check: 20 in HSE06, mostly in GaN, were too large by 0.17 eV on average (53% of their mean), as an offset and not a factor, though changes within a host were good to 28%."], "members": [{"member": "(+1/0)", "note": "Its own record has further notes.", "HSE06": 0.15, "DD-r²SCAN": 0.13, "HISS": 0.15, "r²SCAN": 0.12}, {"member": "(-1/-2)", "note": "Its own record has further notes.", "HSE06": 0.06, "DD-r²SCAN": 0.06, "HISS": 0.06, "r²SCAN": 0.05}], "agreement": {"margin": 0.03, "all methods": {"on_each_member's_sign": {"agree": 2, "disagree": 0}, "on_each_pair's_order": {"agree": 1, "disagree": 0}}, "DD-r²SCAN against HSE06": {"on_each_member's_sign": {"agree": 2, "disagree": 0}, "on_each_pair's_order": {"agree": 1, "disagree": 0}, "mean_difference": -0.01, "mean_absolute_difference_as_percent_of_the_mean_size": 9.5, "mean_absolute_difference_in_changes_between_members_as_percent_of_their_mean_size": 22.2}, "HISS against HSE06": {"on_each_member's_sign": {"agree": 2, "disagree": 0}, "on_each_pair's_order": {"agree": 1, "disagree": 0}, "mean_difference": 0.0, "mean_absolute_difference_as_percent_of_the_mean_size": 0.0, "mean_absolute_difference_in_changes_between_members_as_percent_of_their_mean_size": 0.0}, "r²SCAN against HSE06": {"on_each_member's_sign": {"agree": 2, "disagree": 0}, "on_each_pair's_order": {"agree": 1, "disagree": 0}, "mean_difference": -0.02, "mean_absolute_difference_as_percent_of_the_mean_size": 19.0, "mean_absolute_difference_in_changes_between_members_as_percent_of_their_mean_size": 22.2}}}]}